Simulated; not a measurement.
{"formula": "La3SiN", "space_group": "P4/mbm", "property": "plasma frequency and Fermi velocity", "method": {"name": "r²SCAN+rVV10", "program": "The DFT code and BoltzTraP2 26.3.1", "known_error": "In our tests on 28 metals, its plasma frequencies missed the measured ones by 13% in the median and were mostly too high, most of all in the magnets Fe and FeSn, at 1.7 and 2.6 times the measured."}, "notes": ["BoltzTraP2 interpolated the bands from 225 irreducible k-points. The sums over the Fermi surface are at 300 K, without spin–orbit coupling. The plasma frequency is Drude's, unscreened. All electrons are taken to have one mean free path λ, which isn't calculated. Correlations that make electrons heavier are left out.", "These are the figures of the magnetic order that is given, and can change much with that order."], "caution": "The crystal's structure or ground state is in some doubt; see the notes after the results.", "values": {"plasma_frequency_eV": 3.1, "rms_fermi_velocity_1e5_m_per_s": 3.86, "resistivity_times_mean_free_path_1e-16_ohm_m2": 21.3, "lowest_plasma_frequency_eV": 2.91, "highest_plasma_frequency_eV": 3.44, "resistivity_times_mean_free_path_along_best_axis_1e-16_ohm_m2": 17.1, "resistivity_times_mean_free_path_along_worst_axis_1e-16_ohm_m2": 24.2, "spin_polarisation_of_current_percent": 0}, "structure": {"cell": {"a": 6.928, "c": 5.189}, "sites": [["La", "2a", 0, 0, 0], ["La", "4h", 0.1899, 0.6899, 0.5], ["Si", "2d", 0, 0.5, 0], ["N", "2b", 0, 0, 0.5]], "relaxed_in": "r²SCAN+rVV10", "starting_structure": "a calculated one from the Alexandria database"}, "ground_state": {"method": "r²SCAN+rVV10", "program": "dft", "energy_above_hull_meV_per_atom": 24, "magnetic_order": "ferromagnetic", "kind_of_order_is_decided_in_this_method": false}, "notes_on_the_results": {"notes": ["The plasma frequency is 2.91 eV in the ab plane and 3.44 along c, with a root mean square of 3.10.", "The resistivity times λ is 24.2 × 10⁻¹⁶ Ω m² in the ab plane and 17.1 along c, with a harmonic mean of 21.3.", "The mean plasma frequency is 2.19 eV for the majority spin and 2.19 eV for the minority spin, which add in squares. In these sums the two spins have 0.31 and 0.30 states per eV and atom, with root-mean-square velocities of 3.83 and 3.89 × 10⁵ m/s. With one relaxation time, the current's spin polarisation is 0%.", "The remaining notes are on the crystal's structure and ground state.", "The magnetic order is undecided, since the lowest states are too close to rank with confidence. DFT often gives a metal weak moments that the real one lacks, so this one's may not be real."]}, "run_times": {"this_property": ["r²SCAN+rVV10 single point with band energies, 5 runs (10 atoms, 350 k-points, spin-polarised): from 20 s (bands at 96 k-points) to 41 s (bands at 320 k-points) on 16 vCPUs (AMD EPYC), summing to 2.5 min.", "BoltzTraP2, band interpolation and Boltzmann transport, 3 runs (10 atoms): from 3 s (11 bands, 42 irreducible k-points) to 4 s (12 bands, 96 irreducible k-points) on 4 vCPUs (AMD EPYC), summing to 10 s.", "Together these used 40 vCPU-minutes."]}}